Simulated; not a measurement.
{"formula": "Ru3Se8", "space_group": "R-3", "property": "electric field gradients and quadrupole couplings", "method": {"name": "r²SCAN", "program": "dft", "known_error": "In our tests on 74 crystals, none a known magnet or with a U, 83 quadrupole couplings lay typically 10% from the measured ones, but small ones can be far off, and in four salts with nearly degenerate d orbitals Fe's Mössbauer splittings were mostly 1.6 to 3 times too large."}, "notes": ["The gradients are for atoms at rest. Vzz is the tensor's principal value of largest size. A coupling is the size of eQVzz/h, for the isotope's tabulated quadrupole moment Q (Stone, IAEA, INDC(NDS)-0833, 2021). A site's number counts its element's sites in the structure's order."], "caution": "Some of these results are doubtful; see the notes after them.", "values": {"sites": {"Ru": {"Vzz_1e21_V_per_m2": 4.86, "asymmetry": 0.31, "isotope": "101Ru", "quadrupole_coupling_size_MHz": 54.0, "highest_NQR_line_MHz": 15.9}, "Se1": {"Vzz_1e21_V_per_m2": 29.3, "asymmetry": 0.01}, "Se2": {"Vzz_1e21_V_per_m2": 34.9, "asymmetry": 0.4}}}, "structure": {"cell": {"a": 8.59, "c": 10.222}, "sites": [["Ru", "9d", 0.5, 0, 0.5], ["Se", "6c", 0, 0, 0.121], ["Se", "18f", 0.014, 0.2665, 0.3705]], "relaxed_in": "r²SCAN", "starting_structure": "a calculated one, made by putting other elements into a structure from the Materials Project or the Crystallography Open Database and relaxing it with the learned potential PET-OMat"}, "ground_state": {"method": "r²SCAN", "program": "dft", "energy_above_hull_meV_per_atom": 67, "magnetic_order": "antiferromagnetic", "kind_of_order_is_decided_in_this_method": false}, "notes_on_the_results": {"notes": ["By Löwdin's projections, Ru's d orbitals hold 7.32 electrons, and dxy + dx²−y² − (dxz + dyz)/2 − dz² is +0.16, with z along the axis of Vzz. These counts move charge from anions to cations, so they compare only between sites with like neighbours, and to about 0.03 electron. A positive imbalance makes Vzz more positive, but uneven p orbitals, which aren't counted, often outweigh it.", "At Se1 and Se2, a coarser mesh of k-points may change the gradient by up to a quarter, or by 0.04 × 10²¹ V/m² where it is small.", "The gradients are those of the magnetic state, whose order, uneven filling of the orbitals or slight distortion can give a site a gradient or an asymmetry that the structure's symmetry forbids. Where it makes a site's atoms differ, the largest is given. Vzz runs from +4.64 to +4.86 at Ru. An NQR line leaves out the hyperfine field of that order, which would split it.", "The remaining notes are on the crystal's structure and ground state.", "The magnetic order is undecided, since the lowest states are too close to rank with confidence. DFT often gives a metal weak moments that the real one lacks, so this one's may not be real."]}, "run_times": {"this_property": ["r²SCAN single point with electric field gradients, 2 runs (22 atoms, spin-polarised): 2.8 min (192 k-points) and 9.2 min (432 k-points) on 16 vCPUs (AMD EPYC).", "r²SCAN single point (22 atoms, 216 k-points, spin-polarised): 3.4 min on 16 vCPUs (AMD EPYC).", "Together these used 4.1 vCPU-hours."]}}